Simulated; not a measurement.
{"property": "capture of carriers at a defect's level", "host": "zinc-blende GaAs", "formula": "GaAs", "space_group": "F-43m", "defect": "Si on a site of Ga next to a vacancy of Ga", "symbol": "Si_Ga–v_Ga", "level": "(-1/-2)", "series": ["Capture at the levels of Si_Ga–v_Ga in zinc-blende GaAs", "Capture at the (-1/-2) level of Si_Ga in zinc-blende GaAs, alone and with a neighbouring defect", "Capture at the (-1/-2) level of v_Ga in zinc-blende GaAs, alone and with a neighbouring defect"], "method": "Every value is calculated by DFT, and not measured, in our plane-wave PAW DFT code. Each is under its method's name: the screened hybrid HSE06; DD-r²SCAN, which is r²SCAN with a share of 1/ε∞ = 0.086 of unscreened exact exchange; the middle-range hybrid HISS; or plain r²SCAN, whose gap is too narrow. The cell has 216 sites, on r²SCAN's lattice, with one mean-value k-point and smooth cutoffs centred on 300 eV (HSE06 and HISS) and 360 eV (DD-r²SCAN and r²SCAN). The defect's runs and the band edges take large frozen cores for As. Each charge's start came from a search of many sites, shapes and spins in r²SCAN and HSE06, on an earlier build. HSE06 relaxed those starts. To find two states that a downhill path joins, one charge's structure is then given the other charge and relaxed. Each method relaxed both states at those spins, and followed each along the line through the minima, with closed shells kept unpolarised. Lower electronic states were searched for at both minima's structures, and not at the other points. The points take a looser SCF tolerance than the default, which moved a test's energy by under 0.2 meV. Where the carrier leaves its orbital on the defect, the difference of the two curves is extended as a straight line. Levels have Kumagai and Oba's correction (Phys. Rev. B 89, 195205), and count from that method's own band edges. The ions beyond the cell are added, as a second vibration that a point charge displaces, to the relaxation energies, Huang–Rhys factors, light, barriers and cross-sections. Cross-sections follow Alkauskas, Yan and Van de Walle (Phys. Rev. B 90, 075202), on each method's anharmonic curves. All take HSE06's electron–phonon coupling with the bands within 26 meV of the edge, uncorrected for the cell's charge, and a point charge's Sommerfeld factor at HSE06's harmonic mean mass. That analysis is by our own code. There is no spin–orbit coupling, dispersion term, vibrational entropy or narrowing of the gap by vibrations.", "lab_check": {"result": "This kind missed most of the marks that were set before it was compared with measurements. Only its levels passed. The figures are HSE06's, mostly for Si, Ge and GaN, and no gate oxide or silicon nitride was checked.", "levels": "Passed in HSE06 and DD-r²SCAN, and missed in the other two. 55 of 57 were found, and missed by 0.13 eV on average (10% of the gap), and by up to 0.67. DD-r²SCAN's missed by 0.13, HISS's by 0.18 and r²SCAN's by 0.28. Differences within a host missed by 0.14 eV, which is 90% of their mean size, though those over 0.2 eV had the right sign in 93% of pairs. The only three in oxides (Ga₂O₃ and ZnO) were all about 0.4 eV too shallow (34 to 71% of their depth). HSE06's gaps of GaN and AlN are 8% too narrow, and the other hybrids' 5 to 16% too wide. Oxides' gaps may be further off.", "relaxation_energies": "Missed. 20 were too large by 0.17 eV on average (53% of the measured mean), as an offset and not a factor, and the other hybrids' were larger still. In GaN about 0.07 eV of that comes from how the measured ones are defined. Changes within a host were good to 28%, and those over 0.1 eV had the right sign in 96% of pairs. Ten phonon energies were 37% too low, largely as they leave out the ions beyond the cell.", "light": "Missed. All 16 energies were too low, by 0.45 eV on average (17%; DD-r²SCAN's missed by 12% and HISS's by 11%) and by up to 1.3 in ZnO, though changes over 0.2 eV within a host all had the right sign. Ten widths in GaN were within 11% on average, but their order was unreliable.", "cross_sections": "Missed badly. 30 of 44 got a value. The 16 that release under three times their relaxation energy were off by a median factor of 10, and by up to 10⁵. The other 14 were off by a median factor of about 6,000, and by up to 10¹⁰ or more, nearly all too low, as were all 7 at attractive centres.", "barriers": "Missed. The cross-sections' own had a value for only 11, which missed by 0.02 eV on average, or as much as their size. Of the 16 classical barriers on the curves, 8 were under 0.1 eV, and the rest were 0.12 to 2.3 eV. So a high barrier or a small cross-section here doesn't show that the real capture is slow."}, "known_error": "A random sample, of 69 levels of 25 defects, was repeated in HSE06 in a cell about twice as large, at one k-point. In gaps over 2 eV the levels moved by 0.3% of the gap on average, the relaxation energies by 1.5% of their mean and the barriers by 5% of theirs. In narrower gaps those were 1.3%, 7% and 27%, the last mostly in a few cases. Cross-sections typically moved under twofold, but at worst by over 10⁵ (in Ge). By the later, fuller set of those repeats, about one in nine distances between the minima, and one in seven Huang–Rhys factors, moved by 10% or more. Searching 26 crossings in all coordinates changed their barriers by about 20% of their mean, and lowered 5 by over 0.1 eV. In a small cell, VASP's HSE06 repeated 172 sums of the two relaxation energies to 0.3% of their mean in the wider gaps, and to 0.5% in the narrower. In one more it ended in another electronic state, and was 55% higher. A barrier that rests on an extended curve is rough. Searching 61 defects again, with three times the random moves, found a lower state at 7 of their 183 stable charges (4%).", "definitions": "Q is the mass-weighted distance along the straight line from the higher charge's minimum (x = 0) to the lower's (x = 1). A charge's relaxation energy is its energy at the other's structure above its own minimum. Its phonon energy is from the cell's curvature along Q about that minimum, and its Huang–Rhys factor counts the phonons in its relaxation. A barrier on the curves is the least classical energy at which the two states meet, with the carrier at its band's edge. Tunnelling or a crossing off the line can make a real activation energy far lower, and a repulsive centre's field adds to it. Marcus's is (released − λ)²/4λ, for the mean relaxation energy λ, where the two are within twofold. A capture is inverted if it releases more than the final charge's relaxation energy. Light's energies are vertical ones, between the level and that band's edge. They're given where they lie in the gap and both charges keep the carrier on the defect, and don't show that it glows. A width is at half height, for a Gaussian. It takes one vibration along the line for all those in the cell, and so is narrower than they would give wherever soft and stiff ones both take part. A cross-section is for direct capture by many phonons alone, into one final structure, and is the coefficient over √(3kT/m), with the density-of-states mass. It leaves out capture through excited or hydrogen-like states, other vibrations, Auger capture and light, so a real one can be far larger. The carrier is taken to be in its band, though many oxides trap holes by themselves. A host's atom between the sites, with an empty site beside it, has sometimes just swung aside by about 1 Å, with its bonds whole. A small v is a vacancy.", "notes_with_values_in_HSE06_unless_they_name_another_method": ["Some of these results are doubtful; see the notes after them."], "band_gap_eV": {"HSE06": 1.35, "DD-r²SCAN": 1.35, "HISS": 1.72, "r²SCAN": 0.96}, "level_above_valence_band_eV": {"HSE06": 0.52, "DD-r²SCAN": 0.55, "HISS": 0.72, "r²SCAN": 0.38}, "distance_between_the_minima_u½Å": {"HSE06": 3.14, "DD-r²SCAN": 3.09, "HISS": 3.79, "r²SCAN": 2.22}, "longest_move_of_an_atom_Å": {"HSE06": 0.21, "DD-r²SCAN": 0.22, "HISS": 0.3, "r²SCAN": 0.12}, "part_of_each_relaxation_energy_from_ions_beyond_the_cell_eV": 0.01, "states": [{"charge": -1, "net_spin_μB": 1, "structure_in_HSE06": "One Si lies on a 4-fold site of Ga, with 4 As at 2.35 to 2.41 Å. A 4-fold site of Ga is empty, 3.98 Å from the Si.", "relaxation_is_a_rough_one_from_an_extended_curve_in": "DD-r²SCAN", "relaxation_energy_eV": {"HSE06": 0.14, "DD-r²SCAN": 0.14, "HISS": 0.23, "r²SCAN": 0.09}, "phonon_energy_meV": {"HSE06": 11, "DD-r²SCAN": 11, "HISS": 13, "r²SCAN": 11}, "Huang_Rhys_factor": {"HSE06": 12.0, "DD-r²SCAN": 12.0, "HISS": 18.0, "r²SCAN": 6.8}}, {"charge": -2, "net_spin_μB": 0, "structure_in_HSE06": "One Si lies on a 4-fold site of Ga, with 4 As at 2.35 to 2.41 Å. A 4-fold site of Ga is empty, 3.97 Å from the Si.", "relaxation_energy_eV": {"HSE06": 0.23, "DD-r²SCAN": 0.23, "HISS": 0.35, "r²SCAN": 0.13}, "phonon_energy_meV": {"HSE06": 14, "DD-r²SCAN": 14, "HISS": 14, "r²SCAN": 14}, "Huang_Rhys_factor": {"HSE06": 17.0, "DD-r²SCAN": 16.0, "HISS": 24.0, "r²SCAN": 8.6}}], "electron_capture": {"reaction": "Si_Ga–v_Ga(-1) + e⁻ → Si_Ga–v_Ga(-2)", "centre": "repulsive", "energy_released_eV": {"HSE06": 0.83, "DD-r²SCAN": 0.8, "HISS": 1.0, "r²SCAN": 0.58}, "barrier_rests_on_an_extended_curve_in": "HSE06, DD-r²SCAN and HISS", "barrier_on_the_curves_eV": {"HSE06": 0.26, "DD-r²SCAN": 0.23, "HISS": 0.28, "r²SCAN": 0.23}, "Marcus's_barrier_eV": {"HSE06": 0.56, "DD-r²SCAN": 0.5, "HISS": 0.42, "r²SCAN": 0.52}, "emitted_light_eV": {"HSE06": 0.6, "DD-r²SCAN": 0.57, "HISS": 0.64, "r²SCAN": 0.45}, "its_width_at_0_K_eV": {"HSE06": 0.15, "DD-r²SCAN": 0.15, "HISS": 0.18, "r²SCAN": 0.12}, "absorbed_light_that_frees_the_carrier_eV": {"HSE06": 0.97, "HISS": 1.23, "r²SCAN": 0.67}, "doubts_on_the_cross_section": "In HSE06 the capture releases over three times its relaxation energy, where one vibration gives far too little, and other routes usually take over. The coupling is that of one of several orbitals of nearly the same energy, so the carrier's own may differ.", "direct_multiphonon_cross_section_at_300_K_cm²": {"HSE06": 1e-20, "DD-r²SCAN": 2.8e-20, "HISS": 6.7e-21, "r²SCAN": 2.6e-20}, "its_range_among_the_hybrids_in_decades": 0.6, "in_HSE06": {"coupling_eV_per_u½Å": 0.0019, "coupling_taken_at": "Si_Ga–v_Ga(-2)", "Sommerfeld_factor_at_300_K": 0.24, "coefficient_at_300_K_cm³_per_s": 4.9e-13, "cross_section_cm²": {"150 K": 1.8e-23, "450 K": 1.5e-19}, "its_activation_energy_near_300_K_eV": 0.2}}, "hole_capture": {"reaction": "Si_Ga–v_Ga(-2) + h⁺ → Si_Ga–v_Ga(-1)", "centre": "attractive", "energy_released_eV": {"HSE06": 0.52, "DD-r²SCAN": 0.55, "HISS": 0.72, "r²SCAN": 0.38}, "barrier_rests_on_an_extended_curve_in": "HSE06, DD-r²SCAN, HISS and r²SCAN", "barrier_on_the_curves_eV": {"HSE06": "0.3 to 0.5, by where the extension begins", "DD-r²SCAN": "0.2 to 0.4, by where the extension begins", "HISS": "0.3 to 0.6, by where the extension begins", "r²SCAN": 0.35}, "Marcus's_barrier_eV": {"HSE06": 0.15, "DD-r²SCAN": 0.17, "HISS": 0.15, "r²SCAN": 0.17}, "emitted_light_eV": {"HSE06": 0.38, "HISS": 0.48, "r²SCAN": 0.29}, "its_width_at_0_K_eV": {"HSE06": 0.09, "HISS": 0.1, "r²SCAN": 0.08}, "absorbed_light_that_frees_the_carrier_eV": {"HSE06": 0.75, "DD-r²SCAN": 0.78, "HISS": 1.07, "r²SCAN": 0.5}, "doubts_on_the_cross_section": "An attractive centre often captures much faster through its hydrogen-like states.", "direct_multiphonon_cross_section_at_300_K_cm²": {"r²SCAN": 1.9e-16}, "in_HSE06": {"coupling_eV_per_u½Å": 0.027, "coupling_taken_at": "Si_Ga–v_Ga(-1)", "Sommerfeld_factor_at_300_K": 8.7}}, "agreement_between_methods": {"the_level_lies": {"in the gap's lower half": "HSE06, DD-r²SCAN, HISS and r²SCAN"}, "the_electron's_capture_is": {"inverted": "HSE06, DD-r²SCAN, HISS and r²SCAN"}, "the_hole's_capture_is": {"inverted": "HSE06, DD-r²SCAN, HISS and r²SCAN"}, "range_of_λ_among_the_hybrids_as_percent_of_its_mean": 48}, "atoms_in_HSE06": {"orbital_that_takes_the_carrier": "By Löwdin's projections at x = 0.5 and one k-point, which can make like atoms differ, it has 36% on As4 (mostly p) and 9% on As2 (mostly p), and 18% on the half of the atoms that is furthest from the defect.", "bonds_and_near_distances_that_change_most_Å_from_-1_to_-2": ["As1–As4 3.666 → 3.502", "As4–As3 3.720 → 3.568", "As4–As2 3.640 → 3.523", "As6–Ga2 2.495 → 2.533", "Ga2–As4 2.448 → 2.416", "Ga1–As2 2.451 → 2.421", "As10–Ga4 2.451 → 2.481", "Ga4–As9 2.453 → 2.483", "As8–Ga3 2.459 → 2.489"], "shortest_distances_between_a_vacancy's_neighbours_Å": ["As–As 3.51 → 3.50 (4.01 in the perfect crystal)", "As–As 3.55 → 3.54 (4.01 in the perfect crystal)", "As–As 3.64 → 3.52 (4.01 in the perfect crystal)", "As–As 3.67 → 3.50 (4.01 in the perfect crystal)", "As–As 3.72 → 3.57 (4.01 in the perfect crystal)", "As–As 3.68 → 3.67 (4.01 in the perfect crystal)"], "columns": "atom | place at x = 0, in Å from the defect's middle | move to x = 1, in Å | moments at x = 0 and 1, in μB | Bader charges likewise", "nearest_atoms": ["Si1 | 1.41 1.41 0.04 | 0.00 -0.02 0.00 | 0.00 0.00 | 1.18 1.17", "As1 | -2.64 -0.20 -1.28 | -0.01 0.01 0.02 | 0.02 0.00 | -0.63 -0.61", "As2 | -2.63 -2.70 1.19 | -0.03 0.04 0.03 | 0.06 0.00 | -0.65 -0.64", "As3 | -0.04 -0.08 1.14 | -0.02 0.02 0.01 | 0.03 0.00 | -0.65 -0.64", "As4 | -0.06 -2.81 -1.39 | -0.12 0.14 0.11 | 0.46 0.00 | -0.56 -0.62", "As5 | 2.83 2.82 1.34 | 0.00 -0.01 -0.01 | 0.00 0.00 | -0.90 -0.90", "As6 | 2.80 0.07 -1.39 | -0.02 -0.03 -0.02 | 0.00 0.00 | -0.90 -0.89", "As7 | 0.05 2.77 -1.41 | 0.00 -0.01 0.00 | 0.00 0.00 | -0.88 -0.89", "Ga1 | -4.14 -1.49 2.69 | -0.03 -0.02 0.03 | 0.02 0.00 | 0.78 0.77", "Ga2 | 1.34 -1.38 -2.81 | -0.03 -0.12 0.02 | 0.03 0.00 | 0.79 0.77", "Ga3 | 1.39 -4.22 -0.02 | -0.05 0.05 -0.12 | 0.02 0.00 | 0.79 0.77", "Ga4 | -1.44 -4.22 -2.84 | 0.12 0.04 0.04 | 0.03 0.00 | 0.79 0.77", "As8 | 2.83 -2.82 1.40 | -0.02 -0.01 -0.03 | 0.00 0.00 | -0.82 -0.82", "As9 | -2.85 -2.81 -4.27 | 0.03 -0.02 0.02 | 0.00 0.00 | -0.82 -0.82", "As10 | -2.85 -5.66 -1.44 | 0.03 0.03 -0.01 | 0.00 0.00 | -0.82 -0.82"]}, "curves_in_HSE06": {"columns": "x | Q in u½Å | the cell's energy in eV above its own minimum, of Si_Ga–v_Ga(-1) | of Si_Ga–v_Ga(-2). Brackets mark a point that the curve leaves out, as one charge's electrons are changing their state there or before it, and a dash one that wasn't obtained.", "points": ["-3.75 | -11.77 | 2.590 | –", "-2.76 | -8.68 | 1.396 | (2.694)", "-1.86 | -5.85 | 0.617 | (1.689)", "-1.00 | -3.15 | 0.168 | 0.863", "0.00 | 0.00 | 0.000 | 0.219", "0.25 | 0.79 | 0.009 | 0.123", "0.50 | 1.57 | 0.034 | 0.055", "0.75 | 2.36 | 0.074 | 0.014", "1.00 | 3.14 | 0.125 | 0.000", "1.80 | 5.66 | (0.361) | 0.139", "2.67 | 8.39 | – | 0.595", "3.58 | 11.24 | – | 1.385", "4.58 | 14.39 | – | 2.558"]}, "host_crystal": {"primitive_cell_Å": ["2.8340 -2.8341 0.0000", "-2.8340 0.0000 -2.8340", "2.8340 2.8341 0.0000"], "supercell_matrix": [[3, 6, 3], [3, 0, 3], [3, 0, -3]], "nearest_image_Å": 17, "means_over_directions_in_r²SCAN": {"optical_permittivity": 11.67, "static_permittivity": 13.6, "mean_longitudinal_optical_phonon_meV": 36}, "masses_of_one_band_and_valley_in_HSE06": {"electron": {"density_of_states": 0.061, "harmonic_mean": 0.061}, "hole": {"density_of_states": 0.58, "harmonic_mean": 0.13}}}, "notes_on_the_results": {"notes_with_values_in_HSE06_unless_they_name_another_method": ["In this host bonds that should be equal can come out slightly unequal. "]}, "run_times": ["HSE06 relaxation and search for lower electronic states in our DFT code, 3 runs (215 atoms): 22 to 41 s each on one H100.", "HSE06 in our DFT code: both charges' relaxations, the points of both curves, and the searches for lower electronic states (215 atoms): 225 s on one H100.", "HSE06 relaxation of the perfect supercell, and band edges in the primitive cell, in our DFT code (216 atoms): 13 s on one H200.", "HSE06 electron–phonon couplings with the band edges in our DFT code (215 atoms): 178 s on one H100.", "DD-r²SCAN in our DFT code: both charges' relaxations, the points of both curves, and the searches for lower electronic states (215 atoms): 304 s on one H100.", "DD-r²SCAN relaxation of the perfect supercell, and band edges in the primitive cell, in our DFT code (216 atoms): 17 s on one H100.", "HISS in our DFT code: both charges' relaxations, the points of both curves, and the searches for lower electronic states (215 atoms): 263 s on one H100.", "HISS relaxation of the perfect supercell, and band edges in the primitive cell, in our DFT code (216 atoms): 24 s on one H100.", "r²SCAN in our DFT code: both charges' relaxations, the points of both curves, and the searches for lower electronic states (215 atoms): 1,809 s on 32 vCPUs (Intel Xeon 6975P-C).", "r²SCAN relaxation of the perfect supercell, and band edges in the primitive cell, in our DFT code (216 atoms): 34 s on 32 vCPUs (AMD EPYC)."]}